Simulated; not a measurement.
{"formula": "K2CrCl4", "space_group": "P4/mmm", "property": "relaxed structure and formation energy", "method": {"name": "r²SCAN+U+rVV10 (U = 1 eV on Cr)", "program": "dft", "known_error": "On oxides and halides with a U in our tests, it missed measured formation enthalpies by 0.03 eV per atom and volumes by 2% on average. Its competing phases and elements may have used any of our builds. Put on one zero, their energies agreed within 0.13 meV per atom in nine of ten, but about one magnetic run in fifty ended in another state."}, "notes": ["A learned potential took the relaxation's first steps, and DFT finished it. No distortion of lower symmetry was looked for, except any that an order of spins or orbitals brings, so the crystal may be unstable against one.", "The hull is built from a list of measured and predicted phases of these elements, in the same method. Most of those were relaxed by a learned potential and then loosely by DFT, which in a few left the potential's cell as it was.", "The energies of the metals with a U, and of O₂, F₂ and Cl₂, each have a shift that is fitted to measured formation enthalpies.", "The formation energy is relative to bcc K, Cr's fitted energy and Cl₂'s fitted energy.", "Its gap is called direct or indirect in the zone of the magnetic cell, which is twice as large as the crystal's primitive cell and folds its bands.", "In our tests on five chlorides and bromides, the gap in r²SCAN with a U was up to 1.5 eV too narrow.", "r²SCAN+U+rVV10 can choose the wrong magnetic order, or give one to a crystal that really has none."], "caution": "Some of these results are doubtful; see the notes after them.", "values": {"formation_energy_eV_per_atom": -1.854, "energy_above_hull_meV_per_atom": 30, "band_gap_eV": 3.16, "gap_is_direct": true, "least_direct_gap_eV": 3.16, "density_g_per_cm3": 2.24, "volume_Å3_per_atom": 28.85, "magnetic_order": "antiferromagnetic", "kind_of_order_is_decided_in_this_method": true, "net_moment_μB_per_formula_unit": 0.0, "dimensions_of_bonding": 3, "is_polar": false, "nearest_neighbours_Å": {"Cr–Cl": 2.35, "K–Cl": 3.21}, "neighbours": {"K": "8 Cl at 3.21 Å [KCl₈ cube]", "Cr": "4 Cl at 2.35 Å [CrCl₄ square]", "Cl": "1 Cr at 2.35 Å and 4 K at 3.21 Å"}, "shortest_distances_of_other_pairs_Å": {"K–K": 3.96, "Cr–Cr": 3.96}, "lowest_mixture_of_other_formulas": [{"formula": "KCrCl3", "space_group": "P2_1/c", "share_of_atoms": 0.714, "formation_energy_eV_per_atom": -1.746, "structure_is_from": "our own calculations"}, {"formula": "KCl", "space_group": "Fm-3m", "share_of_atoms": 0.286, "formation_energy_eV_per_atom": -2.232, "structure_is_from": "the Materials Project"}], "energy_above_that_mixture_meV_per_atom": 30}, "measured": ["Measured on K2CrCl4 (phase not stated): formation enthalpy -303.6 kcal/mol."], "structure": {"cell": {"a": 7.145, "c": 3.955}, "sites": [["K", "2e", 0, 0.5, 0.5], ["Cr", "1a", 0, 0, 0], ["Cl", "4j", 0.2327, 0.2327, 0]], "relaxed_in": "r²SCAN+U+rVV10 (U = 1 eV on Cr)", "before_relaxation": {"source": "a calculated one, made by putting other elements into a structure from the Materials Project or the Crystallography Open Database and relaxing it with the learned potential PET-OMat", "space_group": "P4/mmm", "cell": {"a": 7.298, "c": 4.186}, "sites": [["K", "2e", 0, 0.5, 0.5], ["Cr", "1a", 0, 0, 0], ["Cl", "4j", 0.2275, 0.2275, 0]]}}, "notes_on_the_results": {"notes": ["Another structure of this formula, one built by analogy with a form of Rb₂CrCl₄, in space group Cmce, lies 19 meV per atom below the crystal. That structure has a formation energy of −1.874 eV per atom and 26.9 Å³ per atom, and is listed with 14 atoms in its primitive cell. On its own mesh of k-points, that structure's gap is 1.2 eV in r²SCAN+U+rVV10 (a full calculation may find another magnetic order, and a gap that differs by about 1 eV).", "Occupations of the d shells' natural orbitals, out of 1 for each spin, with U = 1 eV on Cr: Cr, majority 0.99 × 3, 0.94, 0.32 and minority 0.21, 0.07, 0.05 × 2, 0.04.", "The electrons with a U may settle in several states, and this is the lowest that a search found in this cell."]}, "run_times": {"relaxation_and_ground_state": ["r²SCAN+U+rVV10 single point, 13 runs (spin-polarised): from 7 s (7 atoms, 45 k-points, light settings) to 18 s (14 atoms, 3×3×3 k-mesh, light settings) on 4 vCPUs (Intel Xeon), summing to 2.9 min.", "r²SCAN+U+rVV10 single point (14 atoms, 96 k-points, spin-polarised): 8 s on 16 vCPUs (Intel Xeon).", "r²SCAN+U+rVV10 search for the lowest filling of the orbitals, 2 runs (spin-polarised, light settings): 14 s (7 atoms, 12 k-points) and 26 s (14 atoms, 2×2×2 k-mesh) on 4 vCPUs (Intel Xeon).", "r²SCAN+U+rVV10 relaxation (7 atoms, 48 k-points, spin-polarised, 5 steps): 21 s on 4 vCPUs (Intel Xeon).", "r²SCAN+U+rVV10 single point with band energies, 2 runs (14 atoms, 96 k-points, spin-polarised): 7 s (bands at 3 k-points) and 12 s (bands at 34 k-points) on 16 vCPUs (Intel Xeon).", "Together these used 23 vCPU-minutes."]}}